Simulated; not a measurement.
{"formula": "Cu2HgSnTe3S", "space_group": "Cm", "property": "Raman spectrum", "method": {"name": "harmonic modes at Γ, from force constants by displacements in r²SCAN+rVV10", "program": "The DFT code, with our own scripts for the modes and their symmetries", "known_error": "In our tests on 8 metals, half of 23 measured Raman lines were met within 2.1%, but three were 13 to 15% off."}, "notes": ["Only a few kinds of bond are examined in naming a mode's motion, so it may also stretch others.", "The lines' areas aren't calculated.", "The k-points can move a metal's low modes far: in our tests a denser mesh raised one by half in one metal, and made a large imaginary one real in another.", "The values leave out spin–orbit coupling.", "The remaining notes are on the crystal's structure and ground state.", "r²SCAN+rVV10 puts Cu's and Ag's filled d levels too high, so such a compound's gap is typically 0.6 to 1.1 eV too narrow, and can close."], "caution": "Some of these results are doubtful; see the notes after them.", "values": {"lines_allowed_by_symmetry": 21, "strongest_line_cm-1": null, "strongest_line_percent_of_area": null, "strongest_line_efficiency_1e-9_per_cm_per_sr": null, "total_efficiency_1e-9_per_cm_per_sr": null, "lines": [{"frequency_cm-1": 34, "symmetry": "A′", "kinetic_energy_and_motion": "Hg 51%, Te 30%, Cu 17%"}, {"frequency_cm-1": 37, "symmetry": "A″", "kinetic_energy_and_motion": "Hg 42%, Te 29%, Cu 26%"}, {"frequency_cm-1": 49, "symmetry": "A′", "kinetic_energy_and_motion": "Hg 51%, Te 24%, Sn 22%"}, {"frequency_cm-1": 62, "symmetry": "A″", "kinetic_energy_and_motion": "Cu 41%, Te 38%, Sn 16%"}, {"frequency_cm-1": 67, "symmetry": "A″", "kinetic_energy_and_motion": "Cu 45%, Te 35%"}, {"frequency_cm-1": 68, "symmetry": "A′", "kinetic_energy_and_motion": "Sn 40%, Te 28%, Cu 16%"}, {"frequency_cm-1": 115, "symmetry": "A′", "kinetic_energy_and_motion": "Cu 59%, Te 25%"}, {"frequency_cm-1": 116, "symmetry": "A″", "kinetic_energy_and_motion": "Te 44%, Cu 29%, Hg 26%"}, {"frequency_cm-1": 125, "symmetry": "A′", "kinetic_energy_and_motion": "Te 52%, Cu 40%"}, {"frequency_cm-1": 140, "symmetry": "A″", "kinetic_energy_and_motion": "Te 58%, Cu 39%"}, {"frequency_cm-1": 141, "symmetry": "A′", "kinetic_energy_and_motion": "Te 74%, Hg 17%"}, {"frequency_cm-1": 150, "symmetry": "A′", "kinetic_energy_and_motion": "Cu 56%, Te 38%"}, {"frequency_cm-1": 151, "symmetry": "A′", "kinetic_energy_and_motion": "Te 57%, Sn 29%"}, {"frequency_cm-1": 151, "symmetry": "A″", "kinetic_energy_and_motion": "Te 69%, Cu 28%"}, {"frequency_cm-1": 154, "symmetry": "A″", "kinetic_energy_and_motion": "Cu 59%, Te 34%"}, {"frequency_cm-1": 168, "symmetry": "A′", "kinetic_energy_and_motion": "Cu 61%, Te 39%"}, {"frequency_cm-1": 181, "symmetry": "A″", "kinetic_energy_and_motion": "Sn 50%, Te 48%"}, {"frequency_cm-1": 187, "symmetry": "A′", "kinetic_energy_and_motion": "Sn 56%, Te 41%"}, {"frequency_cm-1": 242, "symmetry": "A′", "kinetic_energy_and_motion": "S 87%"}, {"frequency_cm-1": 273, "symmetry": "A″", "kinetic_energy_and_motion": "S 83%, Cu 17%; stretches Cu–S"}, {"frequency_cm-1": 296, "symmetry": "A′", "kinetic_energy_and_motion": "S 84%"}], "optical_modes_by_where_symmetry_allows_them": {"Raman and infrared": "12A′ + 9A″"}}, "structure": {"cell": {"a": 8.547, "b": 8.579, "c": 7.306, "beta": 125.2}, "sites": [["Cu", "4b", 0, 0.2237, 0], ["Hg", "2a", 0.4779, 0, 0.4662], ["Sn", "2a", 0.0054, 0, 0.4664], ["Te", "2a", 0.6053, 0, 0.1852], ["Te", "4b", 0.1349, 0.2475, 0.765], ["S", "2a", 0.1013, 0, 0.203]], "relaxed_in": "r²SCAN+rVV10", "starting_structure": "a calculated one from the Open Quantum Materials Database"}, "ground_state": {"method": "r²SCAN+rVV10", "program": "dft", "energy_above_hull_meV_per_atom": 35, "magnetic_order": "none"}, "notes_on_the_results": {"notes": ["In r²SCAN+rVV10 the crystal has no gap, so any laser would be in resonance.", "A separate calculation of its harmonic spectrum, by frozen waves, found no imaginary mode at its own wavevectors."]}, "run_times": {"this_property": ["r²SCAN+rVV10 finite-difference Γ-point phonons with their ground state (8 atoms, 448 k-points): 24 min on 16 vCPUs (Intel Xeon)."]}}